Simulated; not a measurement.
{"formula": "LaYO2Te", "space_group": "I4mm", "property": "relaxed structure and formation energy", "method": {"name": "r²SCAN", "program": "dft", "known_error": "On oxides and halides in our tests, it missed measured formation enthalpies by 0.07 eV per atom and volumes by 1% on average. Its competing phases and elements may have used one too. Put on one zero, their energies agreed within 0.13 meV per atom in nine of ten, but about one magnetic run in fifty ended in another state."}, "notes": ["A learned potential took the relaxation's first steps, and DFT finished it. No distortion of lower symmetry was looked for, except any that an order of spins or orbitals brings, so the crystal may be unstable against one.", "The values with spin–orbit coupling rest on a further run, with no atom moved. All the others leave it out.", "The hull is built from a list of measured and predicted phases of these elements, in the same method. Most of those were relaxed by a learned potential and then loosely by DFT, which in a few left the potential's cell as it was.", "In our tests the cohesive energies of 22 transition metals missed by 0.4 eV per atom on average, and a compound carries its elements' errors in proportion.", "Our list of phases has no other structure of this formula, so none was compared.", "The gap in r²SCAN is typically 20 to 30% too narrow, by our tests."], "structure": {"cell": {"a": 4.024, "c": 12.85}, "sites": [["La", "2a", 0, 0, 0], ["Y", "2a", 0, 0, 0.3224], ["O", "4b", 0, 0.5, 0.4023], ["Te", "2a", 0, 0, 0.6629]], "relaxed_in": "r²SCAN", "before_relaxation": {"source": "a calculated one from the Alexandria database", "space_group": "I4mm", "cell": {"a": 4.039, "c": 12.9}, "sites": [["La", "2a", 0, 0, 0], ["Y", "2a", 0, 0, 0.322], ["O", "4b", 0, 0.5, 0.4035], ["Te", "2a", 0, 0, 0.6637]]}}, "values": {"formation_energy_eV_per_atom": -3.258, "energy_above_hull_meV_per_atom": 21, "cohesive_energy_eV_per_atom": 6.46, "band_gap_eV": 2.02, "gap_is_direct": false, "least_direct_gap_eV": 2.73, "density_g_per_cm3": 6.18, "volume_Å3_per_atom": 20.81, "magnetic_order": "none", "formation_energy_with_spin_orbit_eV_per_atom": -3.255, "band_gap_with_spin_orbit_eV": 1.94, "least_direct_gap_with_spin_orbit_eV": 2.47, "dimensions_of_bonding": 3, "is_polar": true, "nearest_neighbours_Å": {"Y–O": 2.26, "La–O": 2.37, "Y–Te": 3.51}, "neighbours": {"La": "4 O at 2.37 Å and 4 Te at 3.53 Å [LaO₄Te₄ square antiprism; 1 more Te at 4.33 Å]", "Y": "4 O at 2.26 Å and 4 Te at 3.51 Å [YO₄Te₄ square antiprism]", "O": "2 Y at 2.26 Å and 2 La at 2.37 Å", "Te": "4 Y at 3.51 Å and 4 La at 3.53 Å"}, "shortest_distances_of_other_pairs_Å": {"La–Y": 3.65}, "lowest_mixture_of_other_formulas": [{"formula": "La2O2Te", "space_group": "I4/mmm", "share_of_atoms": 0.5, "formation_energy_eV_per_atom": -3.302, "structure_is_from": "the Materials Project"}, {"formula": "Y2O2Te", "space_group": "I4/mmm", "share_of_atoms": 0.5, "formation_energy_eV_per_atom": -3.255, "structure_is_from": "the Materials Project"}], "energy_above_that_mixture_meV_per_atom": 21}, "notes_on_the_results": {"notes": ["Through its 4 O and 4 Te, La shares faces with 4 La and 1 Y, edges with 8 Y, and corners with 4 La and 4 Y. Through its 4 O and 4 Te, Y shares faces with 1 La and 4 Y, edges with 8 La, and corners with 4 La and 4 Y.", "The formation energy is relative to double hcp La, hcp Y (ferromagnetic in r²SCAN, unlike the real metal; the moments lower that metal by about 40 meV per Y atom), O₂ molecules and trigonal Te.", "No moments survive from a start with parallel spins.", "The band gap is indirect, from a point near k = (0.38, 0, 0) to the zone-boundary point k = (0.5, 0.5, 0.5). The least direct gap lies at the zone-boundary point k = (0, 0, 1). Here k is in the reciprocal axes of the conventional cell."]}, "run_times": {"relaxation_and_ground_state": ["The learned potential PET-MAD, first guess at the structure, which DFT may not use (5 atoms): 13 s on 4 vCPUs (Intel Xeon).", "r²SCAN single point, 3 runs (5 atoms): from 6 s (75 k-points) to 10 s (400 k-points) on 4 vCPUs (AMD EPYC), summing to 25 s.", "r²SCAN relaxation (5 atoms, 100 k-points, 6 steps): 10 s on 4 vCPUs (AMD EPYC).", "r²SCAN single point with band energies, 2 runs (5 atoms, 100 k-points): 7 s (bands at 20 k-points) and 9 s (bands at 61 k-points) on 4 vCPUs (AMD EPYC).", "r²SCAN+SOC single point with band energies (5 atoms, 75 k-points, bands at 10 k-points): 13 s on 4 vCPUs (AMD EPYC).", "Together these used 5.1 vCPU-minutes."]}}